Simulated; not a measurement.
{"formula": "NbO2", "space_group": "I4_1/a", "property": "a structure, formation energy and energy above competing phases from up to four learned potentials", "method": {"name": "a look by learned potentials, starting from the crystal as relaxed in r²SCAN", "program": "UPET 0.3.1; MACE 0.3.16; ASE 3.30", "run_in": "the learned potential PET-MAD", "as_run": ["Learned potentials relaxed the crystal again, with its symmetry kept, so the structure and all values here come from their relaxations and not from DFT's. They give no moments and no gap. This is PET-MAD's structure."], "in_general": "Up to four learned potentials, and not DFT, relax the crystal, its elements and its likeliest competing phases: PET-MAD 1.6 and PET-OMATPES, which learned r²SCAN, and PET-OMat and MACE-MPA-0, which learned PBE. The first that suits it gives the values. None has dispersion or tells magnetic orders apart. For nine in ten dense, nonmagnetic crystals, volume was within 1% of r²SCAN's, and energy above competing phases within 25 meV per atom. ASE relaxes each structure, and our own scripts compare their energies. A gas is taken as a solid, with a fixed correction to r²SCAN's gas in the potentials that learned that functional."}, "notes": ["potential | learned from | space group | volume (Å³ per atom) | formation energy (eV per atom) | height above the lowest mixture (meV per atom) | height above the formula's lowest other listed structure (meV per atom)", "Fixed settings of the potentials' relaxations of a crystal and its competing phases, unless a run says otherwise: BFGS moves the atoms and the cell together, in steps of up to 0.15 Å, until the forces are under 0.003 eV/Å or ten energies in a row lie within 0.04 meV per atom. It stops after 300 steps, or fewer in a cell of over 20 atoms, and has then settled only if its energy moved by under 2 meV per atom in the last fifth of those steps."], "caution": "Some of these results are doubtful; see the notes after them.", "structure": {"origin_choice": 2, "cell": {"a": 13.728, "c": 5.99}, "sites": [["Nb", "16f", 0.114, 0.1244, 0.4737], ["Nb", "16f", 0.1251, 0.3845, 0.2205], ["O", "16f", 0.0127, 0.3743, -0.0101], ["O", "16f", 0.0258, 0.3757, 0.5032], ["O", "16f", 0.125, 0.0238, 0.7486], ["O", "16f", 0.125, 0.0129, 0.2573]], "relaxed_in": "r²SCAN", "starting_structure": "a measured one from the Crystallography Open Database"}, "values": {"volume_in_a_learned_potential_at_its_own_relaxed_structure_in_Å³_per_atom": 11.72, "formation_energy_in_a_learned_potential_at_its_own_relaxed_structures_in_eV_per_atom": -2.787, "energy_above_competing_phases_in_a_learned_potential_at_its_own_relaxed_structures_in_meV_per_atom": -17}, "notes_on_the_results": {"notes": ["Learned potentials relaxed the crystal again, with its symmetry kept, so the structure and all values here come from their relaxations and not from DFT's. They give no moments and no gap. This is PET-MAD's structure.", "Relaxed NbO₂: space group I4_1/a, 48 atoms in the primitive cell, 11.72 Å³ per atom, 5.90 g/cm³", "{\"group\": \"I4_1/a\", \"origin\": 2, \"cell\": {\"a\": 13.712, \"c\": 5.984}, \"sites\": [[\"Nb\", \"16f\", 0.1111, 0.1224, 0.4748], [\"Nb\", \"16f\", 0.1273, 0.3825, 0.2181], [\"O\", \"16f\", 0.0141, 0.373, -0.0109], [\"O\", \"16f\", 0.0279, 0.3741, 0.5028], [\"O\", \"16f\", 0.1233, 0.0221, 0.7498], [\"O\", \"16f\", 0.1242, 0.0109, 0.2592]]}", "Neighbours: Nb1 has 6 O at 1.91 to 2.15 Å and 1 Nb at 2.67 Å [NbO₆ octahedron, uneven bonds, angles 80 to 100°]. Nb2 has 6 O at 1.93 to 2.19 Å and 1 Nb at 2.67 Å [NbO₆ octahedron, uneven bonds, angles 78 to 98°]. O1 has 3 Nb (1 at 2.02, 1 at 2.03 and 1 at 2.07 Å). O2 has 3 Nb (1 at 1.91, 1 at 2.13 and 1 at 2.19 Å). O3 has 3 Nb (1 at 1.93, 1 at 2.15 and 1 at 2.18 Å). O4 has 3 Nb (1 at 2.01, 1 at 2.05 and 1 at 2.06 Å).", "PET-MAD | r²SCAN | I4_1/a | 11.72 | −2.787 | −17 | 5", "PET-OMATPES | r²SCAN | I4_1/a | 12.09 | −2.617 | −20 | 2", "PET-OMat | PBE | I4_1/a | 12.27 | −2.429 | 5 | 3", "MACE-MPA-0 | PBE | I4_1/a | 12.23 | −2.377 | 17 | 1", "Each potential's energies are on its own scale. It relaxed the elements too, and the listed phases that were likeliest to compete: 13 compounds of other formulas and 3 other structures of this formula. In PET-MAD the energy above these competing phases is −17 meV per atom, which is the height above the mixture. The crystal lies within 5 meV per atom of the lowest other listed structure in that potential, which counts as a tie.", "In PET-MAD and PET-OMATPES, the lowest mixture is 62% Nb₁₂O₂₉ (space group Cmcm) and 38% Nb₂O₃ (structure by analogy, space group R-3), by atoms. In PET-OMat and MACE-MPA-0, it is 62% Nb₁₂O₂₉ (from the Materials Project, space group C2/m) and 38% Nb₂O₃ (structure by analogy, space group R-3), by atoms. In each potential, the formula's lowest other listed structure is NbO₂ (structure by analogy, space group P2_1/c).", "The two that learned r²SCAN differ by 3% in volume, so the structure above is doubtful, and the other's may be the nearer to r²SCAN's own.", "Relaxing the crystal took 17 steps in PET-MAD, 19 steps in PET-OMATPES (from PET-MAD's result), 14 steps in PET-OMat and 15 steps in MACE-MPA-0."], "on_the_method": {"caveats": ["The two that learned r²SCAN differ by 3% in volume, so the structure above is doubtful, and the other's may be the nearer to r²SCAN's own."]}}, "run_times": {"this_calculation": ["The learned potentials MACE-MPA-0, PET-MAD, PET-OMat and PET-OMATPES, relaxation in each, 21 runs: from 22 s (1 atom) to 2.1 min (98 atoms) on 4 vCPUs, summing to 18 min."]}}